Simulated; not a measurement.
{"formula": "GdCo5", "space_group": "P6/mmm", "property": "electric field gradients and quadrupole couplings", "method": {"name": "r²SCAN", "program": "dft", "known_error": "In our tests on 74 crystals, none a known magnet or with a U, 83 quadrupole couplings lay typically 10% from the measured ones, but small ones can be far off, and in four salts with nearly degenerate d orbitals Fe's Mössbauer splittings were mostly 1.6 to 3 times too large."}, "notes": ["The gradients are for atoms at rest. Vzz is the tensor's principal value of largest size. A coupling is the size of eQVzz/h, for the isotope's tabulated quadrupole moment Q (Stone, IAEA, INDC(NDS)-0833, 2021). A site's number counts its element's sites in the structure's order.", "Spin–orbit coupling is left out, which can move the gradients at and beside Gd. In our tests it moved some heavy elements' by next to nothing, and Bi's in Bi₂Se₃ by over half.", "The gradient at Gd is less sure than the known error says: in our tests on three metals, Gd's was 0.4 to 1.6 times the measured one.", "The remaining notes are on the crystal's structure and ground state.", "r²SCAN can give a metal moments that are too large, or that the real one lacks, and can choose the wrong order."], "caution": "Some of these results are doubtful; see the notes after them.", "structure": {"cell": {"a": 5, "c": 3.874}, "sites": [["Gd", "1a", 0, 0, 0], ["Co", "2c", "1/3", "2/3", 0], ["Co", "3g", 0.5, 0, 0.5]], "relaxed_in": "r²SCAN", "starting_structure": "a measured one from the Crystallography Open Database"}, "values": {"sites": {"Gd": {"Vzz_1e21_V_per_m2": 15.8, "asymmetry": 0.21, "isotope": "155Gd", "quadrupole_coupling_size_MHz": 486, "highest_NQR_line_MHz": 245}, "Co1": {"Vzz_1e21_V_per_m2": 3.35, "asymmetry": 0.72, "Vzz_axis": "at right angles to c", "isotope": "59Co", "quadrupole_coupling_size_MHz": 34.0, "highest_NQR_line_MHz": 6.89}, "Co2": {"Vzz_1e21_V_per_m2": -5.74, "asymmetry": 0.57, "Vzz_axis": "at right angles to c", "isotope": "59Co", "quadrupole_coupling_size_MHz": 58.3, "highest_NQR_line_MHz": 12.1}}}, "ground_state": {"method": "r²SCAN", "program": "dft", "energy_above_hull_meV_per_atom": 0, "magnetic_order": "ferrimagnetic"}, "notes_on_the_results": {"notes": ["By Löwdin's projections, Co1's d orbitals hold 7.75 electrons, and dxy + dx²−y² − (dxz + dyz)/2 − dz² is +0.04, with z along the axis of Vzz; Co2's d orbitals hold 7.74 electrons, and dxy + dx²−y² − (dxz + dyz)/2 − dz² is 0.00, with z along the axis of Vzz. These counts move charge from anions to cations, so they compare only between sites with like neighbours, and to about 0.03 electron. A positive imbalance makes Vzz more positive, but uneven p orbitals, which aren't counted, often outweigh it.", "At Gd, a coarser mesh of k-points may change the gradient by up to a quarter, or by 0.04 × 10²¹ V/m² where it is small.", "The gradients are those of the magnetic state, whose order, uneven filling of the orbitals or slight distortion can give a site a gradient or an asymmetry that the structure's symmetry forbids. Where it makes a site's atoms differ, the largest is given. Vzz runs from −5.74 to +5.72 at Co2. An NQR line leaves out the hyperfine field of that order, which would split it.", "The remaining notes are on the crystal's structure and ground state.", "Learned potentials relaxed some other structures of this formula and put them higher, and DFT didn't calculate them, so one may still be lower.", "In its magnetic order, a distortion strains the crystal by up to 1.6% and shifts atoms by up to 0.06 Å, which is averaged out in the structure that is given.", "The search for the ground state has two passes, and its times and messages cover both. That descent is used where it ends clearly lower. The competing phases had no such descent, so a magnetic one may have a lower state too, which would raise the crystal against it.", "The filling of the orbitals can lower the symmetry, and so split sites and k-points that would be equivalent. The space group, polarity and names of k-points here are those of the structure with any slight distortion averaged out. To within 0.01 Å, the relaxed atoms themselves have the space group Cmmm."]}, "run_times": {"this_property": ["r²SCAN single point with electric field gradients, 2 runs (6 atoms, spin-polarised): 3.7 min (2,400 k-points) and 6.5 min (4,608 k-points) on 4 vCPUs (Intel Xeon).", "r²SCAN single point (6 atoms, 1,100 k-points, spin-polarised): 2.7 min on 4 vCPUs (Intel Xeon).", "Together these used 52 vCPU-minutes."]}}